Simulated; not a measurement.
{"formula": "YIr2Ge2", "space_group": "P4/nmm", "property": "orbital make-up of the electronic states", "method": {"name": "r²SCAN, with Löwdin's projections of the states", "program": "our DFT code", "known_error": "In our tests on 61 crystals, our DFT code and VASP agreed within 0.05 eV on a centre and 1 point on a share nine times in ten, but another choice of orbitals often changes a share by 10 to 60% of itself, and typically moves a centre by 0.1 eV, or by 0.3 for an early metal's d and 0.7 for a metal's p."}, "notes": ["Our DFT code projects the states on free atoms' orbitals, made orthogonal by Löwdin's method, and our own script averages over energy, so counts and shares are approximate.", "A shell's centre is the mean energy of the middle 80% of its filled states, over all its element's atoms, and its marks are the means around their 10% and 90% points. Its count includes its share of the bonds, so a formally empty shell has one too.", "Energies are from the Fermi level, and states are counted down to −12 eV, or −17 for Y 4d, Ge 4s and Ge 4p. A shell may have gaps between its marks, so its centre is a mean and needn't be a level. Weight in a distant band can pull a mark far out, and the centre too.", "Densities of states are of both spins, and are converged to about 5%, except beside narrow peaks and in dips. Those at the Fermi level are averaged over about 0.1 eV, so beside a steep edge they take in its tail.", "The rest of the states lies in shells that aren't named, such as most elements' outer s, or in no orbital, as between the atoms. Most metals' empty p shells aren't projected on, so their neighbours' counts and shares take in part of that weight.", "The d shell of Y is wide enough to take in part of the neighbours' states, so its weight in the filled states and at the Fermi level can be too high.", "These states are calculated without spin–orbit coupling, which would split Ir 5d."], "values": {"filled_shells": {"Y 4d": {"electrons_per_atom": 2.0, "centre_eV": -2.81, "lower_mark_eV": -8.2, "upper_mark_eV": -0.3}, "Ir 5d": {"electrons_per_atom": 8.1, "centre_eV": -3.16, "lower_mark_eV": -5.6, "upper_mark_eV": -1.3}, "Ge 4s": {"electrons_per_atom": 1.3, "centre_eV": -9.72, "lower_mark_eV": -11.5, "upper_mark_eV": -4.4}, "Ge 4p": {"electrons_per_atom": 2.8, "centre_eV": -4.24, "lower_mark_eV": -7.0, "upper_mark_eV": -0.9}}, "states_at_the_fermi_level_per_eV_per_atom": 0.45, "mean_states_per_eV_per_atom_in_ranges_from_the_fermi_level": {"−1.5 to 0 eV": 0.51, "−0.3 to 0 eV": 0.51, "0 to 0.3 eV": 0.37, "0 to 1.5 eV": 0.41}, "shares_at_the_fermi_level_percent": {"Ir 5d": 35, "Y 4d": 28, "Ge 4p": 27, "Ge 4s": 3, "the rest": 6}, "states_at_the_fermi_level_per_eV_per_atom_of_its_element": {"Y 4d": 0.64, "Ir 5d": 0.39, "Ge 4s": 0.031, "Ge 4p": 0.31}}, "structure": {"origin_choice": 2, "cell": {"a": 4.195, "c": 10.07}, "sites": [["Y", "2c", 0.25, 0.25, 0.2527], ["Ir", "2a", 0.75, 0.25, 0], ["Ir", "2c", 0.25, 0.25, 0.6293], ["Ge", "2b", 0.75, 0.25, 0.5], ["Ge", "2c", 0.25, 0.25, 0.8679]], "relaxed_in": "r²SCAN", "starting_structure": "a calculated one from the Alexandria database"}, "ground_state": {"method": "r²SCAN", "program": "our DFT code", "energy_above_hull_meV_per_atom": 8, "magnetic_order": "none"}, "notes_on_the_results": {"notes": ["Within 1.5 eV of the Fermi level the density of states, per eV and atom and averaged over about 0.1 eV, is highest (0.57) at −0.30 eV. Within 1.5 eV of the Fermi level it is lowest (0.31) at +0.40 eV.", "The remaining notes are on the crystal's structure and ground state.", "An estimate puts this formula's other structure higher. It rests on a stored DFT result in our DFT code's r²SCAN."]}, "run_times": {"this_property": ["Our DFT code, r²SCAN single point with density of states (10 atoms, 324 k-points, 1,792-point k-mesh for the density of states): 18 s on 16 vCPUs (AMD EPYC)."]}}